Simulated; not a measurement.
{"material": "amorphous Ge₃₀S₄₉Te₂₁", "nominal_atomic_percent": {"Ge": 30.0, "S": 49.0, "Te": 21.0}, "how_its_cells_were_made": "A learned potential (a NEP) cooled 6 melts of about 100 atoms (starting temperature 1200 K) at 0.7 K/ps, under 0.3 GPa, and another, PET-MAD, annealed them. VASP, in r²SCAN+rVV10 without spin, then relaxed each glass's atoms and volume at 0 K. The melts were cooled under a load, which was chosen to bring six trial glasses near their measured densities. So fast a quench leaves more disorder than a real glass has, and the composition may really crystallise or unmix.", "cell": "Number 4 of 6. One cell's values scatter about the glass's.", "atoms_in_the_cell": {"Ge": 30, "S": 49, "Te": 21}, "structure": {"method": "A learned potential's quench, last relaxed in r²SCAN+rVV10 by our DFT code.", "cubic_cell_side_angstrom": 14.31, "positions_angstrom": {"Ge": [[12.96, 6.68, 0.43], [4.1, 10.92, 6.65], [1.37, 8.36, 13.48], [5.94, 11.11, 3.59], [13.01, 7.9, 5.66], [2.06, 6.19, 0.93], [11.58, 8.83, 2.78], [8.36, 1.25, 3.29], [6.98, 5.78, 12.64], [11.71, 12.56, 10.52], [9.58, 0.1, 0.81], [2.46, 3.47, 5.07], [8.79, 7.33, 9.62], [8.37, 9.65, 2.84], [3.89, 12.96, 1.58], [9.63, 9.99, 11.7], [5.86, 3.08, 5.0], [6.74, 6.62, 1.83], [13.55, 1.75, 2.42], [6.77, 5.35, 7.6], [6.24, 2.31, 10.73], [2.27, 11.57, 13.42], [5.36, 13.53, 9.05], [13.66, 4.71, 6.74], [11.82, 1.69, 5.15], [8.3, 13.63, 11.01], [11.9, 13.6, 7.37], [3.66, 5.56, 2.73], [0.41, 13.54, 1.33], [10.38, 6.36, 12.39]], "S": [[7.83, 10.78, 4.71], [10.29, 0.26, 6.28], [4.2, 10.12, 4.55], [2.3, 8.4, 1.19], [2.46, 5.65, 4.6], [11.03, 8.68, 4.92], [8.42, 7.43, 3.08], [9.72, 8.34, 13.22], [7.61, 13.61, 8.89], [4.19, 2.84, 6.41], [0.09, 5.4, 1.56], [0.21, 11.85, 14.18], [7.51, 1.1, 12.12], [3.0, 13.34, 12.26], [13.47, 8.51, 13.57], [8.92, 4.85, 13.15], [2.08, 9.86, 11.99], [6.87, 6.92, 10.7], [3.85, 10.98, 0.53], [7.56, 1.34, 1.24], [12.23, 5.35, 13.1], [5.52, 13.23, 3.05], [7.13, 4.48, 1.81], [5.01, 7.24, 3.09], [12.74, 7.94, 7.83], [2.06, 13.11, 2.8], [1.99, 6.26, 12.97], [6.24, 7.35, 14.06], [11.17, 6.88, 1.71], [10.64, 6.27, 10.21], [11.17, 11.83, 8.48], [9.1, 9.53, 9.58], [10.24, 10.41, 1.92], [8.45, 6.87, 7.49], [13.0, 13.73, 2.66], [9.59, 13.78, 3.07], [6.57, 10.15, 1.65], [7.03, 4.92, 5.36], [11.7, 10.82, 11.87], [0.7, 2.94, 6.3], [7.06, 1.22, 5.13], [10.42, 14.3, 11.04], [13.15, 5.79, 4.86], [4.5, 1.1, 10.0], [5.7, 10.22, 8.09], [2.15, 9.94, 7.21], [2.59, 2.3, 3.25], [0.48, 1.23, 0.42], [13.71, 9.23, 2.43]], "Te": [[7.87, 11.66, 12.67], [0.94, 11.75, 8.43], [4.41, 6.53, 7.61], [14.16, 13.12, 6.22], [5.21, 3.87, 12.55], [11.15, 2.53, 1.16], [2.37, 4.18, 9.49], [4.47, 0.17, 13.86], [4.69, 11.22, 10.05], [1.11, 2.9, 11.61], [0.49, 9.48, 4.62], [4.88, 3.24, 2.46], [4.29, 13.51, 6.67], [12.8, 3.08, 10.95], [7.77, 3.28, 8.88], [0.26, 6.38, 8.51], [14.07, 13.56, 10.78], [11.51, 3.35, 7.31], [10.09, 3.28, 3.59], [3.57, 6.63, 10.17], [13.25, 1.23, 8.85]]}}, "density": {"method": "The volume that VASP's r²SCAN+rVV10 gave after the learned potential's quench.", "known_error": "It was about 4% under the measured density in 32 chalcogenide glasses and films.", "g_per_cm3": 3.64}, "thermal_conductivity": {"method": "Calculated by the harmonic theory of Allen and Feldman, in r²SCAN+rVV10 without spin, by our plane-wave PAW DFT code. That relaxed the cell's atoms again at its volume, to 0.003 eV/Å, and found its force constants by perturbation theory, at 300 eV and Γ. They were interpolated to 4×4×4 wavevectors, with the long-ranged forces of the Born charges. A mode's diffusivity sums its couplings to the others by the heat flux, and we gave that sum's delta function a Gaussian's standard deviation of 0.51 meV, which is four spacings of the lower half of the modes. The modes have Bose–Einstein statistics, and the structure is frozen at every temperature. Anharmonicity, the long free paths of sound waves, any electrons' heat and a film's interfaces are left out.", "known_error": "It usually reads low, and it failed its check on changes. For about 35 chalcogenide glasses and films at room temperature, it gave a median of about 0.75 of the measured value, and 0.6 to 1.15 for eight in ten. Most bulk selenides read about 0.7, as did Ge₂Sb₂Te₅, the best-measured film, while one laboratory's films and two Te-rich glasses mostly read high. It followed the changes among bulk Ge–Ga–Se glasses, but among like tellurides it did worse than assuming none. Other temperatures are unchecked, and many such glasses soften or crystallise below 600 K.", "at_300_k_w_per_m_k": 0.151, "along_x_y_and_z_at_300_k_w_per_m_k": [0.175, 0.151, 0.127], "by_temperature_w_per_m_k": {"100 K": 0.125, "150 K": 0.138, "200 K": 0.145, "250 K": 0.149, "300 K": 0.151, "400 K": 0.154, "500 K": 0.155, "600 K": 0.156}}, "dielectric_response": {"method": "Perturbation theory in r²SCAN+rVV10 by our DFT code, on one shifted k-point, with the ions' part from the harmonic modes at Γ. One soft mode can dominate that part in a cell.", "known_error": "These weren't checked against measurements, and defect levels in a quenched cell's gap can inflate them. In 99 chalcogenide cells the electronic constant was a median 6% above that of a method in VASP, and the static one 9%.", "electronic_dielectric_constant": 6.38, "static_dielectric_constant": 9.34, "mean_born_charges_e": {"Ge": 2.48, "S": -1.52, "Te": 0.02}}, "run_times": ["r²SCAN+rVV10 relaxation, perturbation theory with a field and Allen–Feldman sums in our DFT code (100 atoms): 902 s on 16 vCPUs (AMD EPYC)."]}